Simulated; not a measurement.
{"formula": "KLi3Cu4F12", "space_group": "C2/m", "property": "relaxed structure and formation energy", "method": {"name": "r²SCAN+U (U = 3 eV on Cu)", "program": "dft", "known_error": "On oxides, oxysalts and halides of mono- and divalent Cu in our tests, each left out of the fit of its elements' energies, it missed measured formation enthalpies by 0.02 eV per atom on average. Its competing phases and elements may have used any of our builds. Put on one zero, their energies agreed within 0.13 meV per atom in nine of ten, but about one magnetic run in fifty ended in another state."}, "notes": ["A learned potential took the relaxation's first steps, and DFT finished it. No distortion of lower symmetry was looked for, except any that an order of spins or orbitals brings, so the crystal may be unstable against one.", "The hull is built from a list of measured and predicted phases of these elements, in the same method. Most of those were relaxed by a learned potential and then loosely by DFT, which in a few left the potential's cell as it was.", "The energies of the metals with a U, and of O₂, F₂ and Cl₂, each have a shift that is fitted to measured formation enthalpies.", "A label such as Li1 counts that element's sites, in the structure's order.", "The formation energy is relative to bcc K, bcc Li, Cu's fitted energy and F₂'s fitted energy.", "Our list of phases has no other structure of this formula, so none was compared.", "Its gap is called direct or indirect in the zone of the magnetic cell, which is twice as large as the crystal's primitive cell and folds its bands.", "In our tests on five chlorides and bromides, the gap in r²SCAN with a U was up to 1.5 eV too narrow. We have tested no fluoride, whose gap may be several eV too narrow.", "r²SCAN+U can choose the wrong magnetic order, or give one to a crystal that really has none.", "With a U, an order of the d orbitals can distort a crystal far more than it really does."], "caution": "Some of these results are doubtful; see the notes after them.", "values": {"formation_energy_eV_per_atom": -2.373, "energy_above_hull_meV_per_atom": 31, "band_gap_eV": 2.91, "gap_is_direct": false, "least_direct_gap_eV": 2.97, "density_g_per_cm3": 4.09, "volume_Å3_per_atom": 11.0, "magnetic_order": "antiferromagnetic", "kind_of_order_is_decided_in_this_method": true, "net_moment_μB_per_formula_unit": 0.0, "dimensions_of_bonding": 3, "is_polar": false, "nearest_neighbours_Å": {"Cu–F": 1.88, "Li–F": 1.95, "K–F": 2.68}, "neighbours": {"K": "12 F at 2.68 to 2.85 Å [KF₁₂ icosahedron]", "Li1 and Li3": "4 F at 1.95 to 1.96 Å [LiF₄ square]", "Li2": "4 F (2 at 1.99 and 2 at 2.01 Å) [LiF₄ square]", "Cu1": "6 F (2 at 1.88, 2 at 2.01 and 2 at 2.22 Å) [CuF₆ octahedron, uneven bonds, angles 86 to 94°]", "Cu2": "6 F (2 at 1.89, 2 at 1.98 and 2 at 2.24 Å) [CuF₆ octahedron, uneven bonds]", "F1 and F2": "2 Cu at 1.98 to 2.01 Å, 1 Li at 1.99 to 2.01 Å and 1 K at 2.68 to 2.85 Å", "F3 and F4": "2 Cu (1 at 1.88 to 1.89 and 1 at 2.22 to 2.24 Å), 1 Li at 1.95 to 1.96 Å and 1 K at 2.70 to 2.79 Å"}, "shortest_distances_of_other_pairs_Å": {"K–Cu": 3.26, "Li–Cu": 3.26, "K–Li": 3.72, "Li–Li": 3.72, "Cu–Cu": 3.72}, "lowest_mixture_of_other_formulas": [{"formula": "CuF2", "space_group": "P2_1/c", "share_of_atoms": 0.45, "formation_energy_eV_per_atom": -1.878, "structure_is_from": "the Materials Project"}, {"formula": "LiF", "space_group": "Fm-3m", "share_of_atoms": 0.3, "formation_energy_eV_per_atom": -3.182, "structure_is_from": "the Materials Project"}, {"formula": "KCuF3", "space_group": "I4/mcm", "share_of_atoms": 0.25, "formation_energy_eV_per_atom": -2.417, "structure_is_from": "the Materials Project"}], "energy_above_that_mixture_meV_per_atom": 31}, "structure": {"cell": {"a": 10.715, "b": 7.432, "c": 7.693, "beta": 134.09}, "sites": [["K", "2a", 0, 0, 0], ["Li", "2b", 0, 0.5, 0], ["Li", "2c", 0, 0, 0.5], ["Li", "2d", 0, 0.5, 0.5], ["Cu", "4e", 0.25, 0.25, 0], ["Cu", "4f", 0.25, 0.25, 0.5], ["F", "4i", 0.1719, 0, 0.8632], ["F", "4i", 0.1862, 0, 0.5006], ["F", "8j", 0.0226, 0.3132, 0.8454], ["F", "8j", 0.1836, 0.3188, 0.6626]], "relaxed_in": "r²SCAN+U (U = 3 eV on Cu)", "before_relaxation": {"source": "a calculated one from the Alexandria database", "space_group": "Im-3", "cell": {"a": 7.671}, "sites": [["K", "2a", 0, 0, 0], ["Li", "6b", 0, 0.5, 0.5], ["Cu", "8c", 0.25, 0.25, 0.25], ["F", "24g", 0, 0.183, 0.3111]]}}, "notes_on_the_results": {"notes": ["The crystal's relaxation began in space group Im-3 with 20 atoms in the primitive cell, and didn't keep that symmetry.", "Through its 4 F, each Li shares corners with 8 Cu. Through its 6 F, each Cu shares corners with 6 Li and 6 Cu (Cu–F–Cu 135 to 139°). That count leaves out K.", "Occupations of the d shells' natural orbitals, out of 1 for each spin, with U = 3 eV on Cu: Cu1, majority 1.00 × 3, 0.99 × 2 and minority 1.00 × 3, 0.99, 0.21; Cu2, majority 1.00 × 3, 0.99 × 2 and minority 1.00 × 3, 0.99, 0.21.", "The electrons with a U may settle in several states, and this is the lowest that a search found in this cell. The orbitals with a U have less symmetry than the starting structure, and the atoms were free to follow."]}, "run_times": {"relaxation_and_ground_state": ["The learned potential PET-MAD, first guess at the structure, which DFT may not use (20 atoms): 13 s on 4 vCPUs (AMD EPYC).", "r²SCAN+U single point (20 atoms, 4×4×4 k-mesh, spin-polarised): 29 s on 4 vCPUs (Intel Xeon).", "r²SCAN+U search for the lowest filling of the orbitals, 2 runs (20 atoms, spin-polarised, light settings): 82 s (18 k-points) and 6.0 min (3×3×3 k-mesh) on 4 vCPUs (Intel Xeon).", "r²SCAN+U search for the lowest filling of the orbitals (40 atoms, 8 k-points, spin-polarised, light settings): 21 s on 16 vCPUs (Intel Xeon).", "r²SCAN+U single point, 12 runs (20 atoms): from 10 s (3×3×3 k-mesh, light settings) to 50 s (4×4×4 k-mesh, spin-polarised) on 4 vCPUs (Intel Xeon), summing to 6.3 min.", "r²SCAN+U single point, 19 runs (spin-polarised): from 8 s (20 atoms, 36 k-points, light settings) to 28 s (40 atoms, 18 k-points, light settings) on 16 vCPUs (Intel Xeon), summing to 6.0 min.", "r²SCAN+U relaxation, 6 runs (spin-polarised): from 24 s (20 atoms, 48 k-points, 9 steps) to 1.8 min (40 atoms, 108 k-points, 6 steps) on 16 vCPUs (Intel Xeon), summing to 6.2 min.", "r²SCAN+U single point with band energies, 2 runs (40 atoms, 108 k-points, spin-polarised): 92 s (bands at 69 k-points) and 92 s (bands at 14 k-points) on 16 vCPUs (Intel Xeon).", "Together these used 5.1 vCPU-hours."]}}